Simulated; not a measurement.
{"formula": "Nd(OH)3", "space_group": "P6_3/m", "property": "band gap under pressure", "method": {"name": "r²SCAN, from cells of slightly less and more volume with the shape and atoms relaxed, at 0 K", "program": "our DFT code", "known_error": "In our tests of r²SCAN on nine mostly stiff crystals without moments, the gap's dE/d ln V was on average 1.0 eV from the measured one and its dE/dP 7 meV per GPa, though a soft crystal's error per GPa can be many times that; none of those tests used our PAW files with 4f in the core."}, "notes": ["With 4f held in the core, the band edges are those of the other electrons, and the real crystal may have a 4f level between them.", "The remaining notes are on the crystal's structure and ground state.", "Nd is calculated as trivalent, with its 4f electrons held in the core, so their moment and levels are left out. Its PAW file is pslibrary's, regenerated with an added f projector that was set by agreement with VASP.", "The gap in r²SCAN is usually too narrow, but the 4f levels that are left out, above all Pr's and Tb's, can really lie inside a wide gap, and make the real one narrower still."], "caution": "The crystal's structure or ground state is in some doubt; see the notes after the results.", "structure": {"cell": {"a": 6.446, "c": 3.727}, "sites": [["Nd", "2c", "1/3", "2/3", 0.25], ["O", "6h", 0.3926, 0.082, 0.25], ["H", "6h", 0.2752, 0.1326, 0.25]], "relaxed_in": "r²SCAN", "starting_structure": "a calculated one from the Materials Project"}, "values": {"gap_slope_with_pressure_meV_per_GPa": 42.9, "gap_slope_with_log_volume_eV": -3.04, "least_direct_gap_slope_with_log_volume_eV": -3.04, "hydrostatic_bulk_modulus_GPa": 70.8}, "ground_state": {"method": "r²SCAN", "program": "our DFT code", "energy_above_hull_meV_per_atom": 0, "band_gap_eV": 4.29, "magnetic_order_without_4f_moments": "none"}, "notes_on_the_results": {"notes": ["With 2% less and more volume (steps of 0.02 in ln V), and the shape and atoms relaxed, the pressure changes by +1.48 and −1.35 GPa, which is a bulk modulus of 70.8 GPa. Each 1% of volume changes a by 0.42% and c by 0.17%.", "The r²SCAN gap changes by +62 meV when squeezed and by −59 meV when stretched, so dE/d ln V is −3.04 eV and dE/dP is 42.9 meV per GPa.", "The gap stays direct, so the least direct gap has nearly the same slope.", "The remaining notes are on the crystal's structure and ground state.", "Learned potentials relaxed some other structures of this formula and put them higher, and DFT didn't calculate them, so one may still be lower."]}, "run_times": {"this_property": ["Our DFT code, r²SCAN relaxation in a fixed cell, 5 runs (14 atoms, 360 k-points): from 4 s (2 steps) to 10 s (5 steps) on 16 vCPUs (AMD EPYC), summing to 39 s.", "Our DFT code, r²SCAN single point with band energies, 3 runs (14 atoms, 96 k-points, bands at 53 k-points): 8 to 9 s each on 4 vCPUs (AMD EPYC), summing to 26 s.", "Together these used 12 vCPU-minutes."]}}